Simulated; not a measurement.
{"formula": "MgNi4Al3", "space_group": "R-3m", "property": "plasma frequency and Fermi velocity", "method": {"name": "r²SCAN", "program": "The DFT code and BoltzTraP2 26.3.1", "known_error": "In our tests on 28 metals, its plasma frequencies missed the measured ones by 13% in the median and were mostly too high, most of all in the magnets Fe and FeSn, at 1.7 and 2.6 times the measured."}, "notes": ["BoltzTraP2 interpolated the bands from 4336 irreducible k-points. The sums over the Fermi surface are at 300 K, without spin–orbit coupling. The plasma frequency is Drude's, unscreened. All electrons are taken to have one mean free path λ, which isn't calculated. Correlations that make electrons heavier are left out."], "structure": {"cell": {"a": 4.092, "c": 20.101}, "sites": [["Mg", "3a", 0, 0, 0], ["Ni", "6c", 0, 0, 0.1278], ["Ni", "6c", 0, 0, 0.3788], ["Al", "3b", 0, 0, 0.5], ["Al", "6c", 0, 0, 0.2503]], "relaxed_in": "r²SCAN", "starting_structure": "a calculated one from the Alexandria database"}, "values": {"plasma_frequency_eV": 6.44, "rms_fermi_velocity_1e5_m_per_s": 6.58, "resistivity_times_mean_free_path_1e-16_ohm_m2": 8.2, "lowest_plasma_frequency_eV": 6.01, "highest_plasma_frequency_eV": 6.64, "resistivity_times_mean_free_path_along_best_axis_1e-16_ohm_m2": 7.69, "resistivity_times_mean_free_path_along_worst_axis_1e-16_ohm_m2": 9.44}, "ground_state": {"method": "r²SCAN", "program": "dft", "energy_above_hull_meV_per_atom": 12, "magnetic_order": "none"}, "notes_on_the_results": {"notes": ["The plasma frequency is 6.64 eV in the ab plane and 6.01 along c, with a root mean square of 6.44. On their own k-mesh, these sums have 0.44 states per eV and atom at the Fermi level.", "The resistivity times λ is 7.69 × 10⁻¹⁶ Ω m² in the ab plane and 9.44 along c, with a harmonic mean of 8.20.", "The remaining notes are on the crystal's structure and ground state.", "Another structure of this formula, one built by analogy with a form of Ni₄GaAl₃, in space group P4/mmm, lies 9 meV per atom below the crystal."]}, "run_times": {"this_property": ["r²SCAN single point with band energies, 2 runs (8 atoms, 500 k-points): 11 s (bands at 98 k-points) and 13 s (bands at 213 k-points) on 4 vCPUs (AMD EPYC).", "r²SCAN single point with band energies, 9 runs (8 atoms, 500 k-points): from 9 s (bands at 320 k-points) to 15 s (bands at 1,445 k-points) on 16 vCPUs (AMD EPYC), summing to 1.7 min.", "BoltzTraP2, band interpolation and Boltzmann transport, 4 runs (8 atoms, 5 bands): from 14 s (98 irreducible k-points) to 22 s (1,513 irreducible k-points) on 4 vCPUs (Intel Xeon), summing to 67 s.", "BoltzTraP2, band interpolation and Boltzmann transport (8 atoms, 5 bands, 4,336 irreducible k-points): 85 s on 32 vCPUs (Intel Xeon).", "Together these used 79 vCPU-minutes."]}}